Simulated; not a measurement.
{"step": "RhCp(CO)2* + H* → Rh(CO)2* + CpH*", "covered_by": "H*, 20 in the cell, or 11.2 a nm²", "abbreviations": {"CpH": "cyclopentadiene, C5H6", "Cp": "cyclopentadienyl, C5H5"}, "face": "Rh(211)", "about": "Part of a network of reactions for the thermal atomic layer deposition of Rh on itself. The slab was cut from the crystal at rev-vdW-DF2's lattice (a = 3.811 Å), and is 8.4 Å thick, with its lowest 50% of atoms held. It has (111) terraces three atoms wide, between (100) steps. In rev-vdW-DF2's tests of this slab with Cl, CO and an adatom, a finer k-mesh than the energies' moved an energy of adsorption by up to 0.02 eV (1.3%), a wider cell (where the site was the same) by 0.006 eV (0.4%), and more held layers by 0.03 eV (1.7%), where the percentages are of those energies' mean size. The clean slab has no moment in rev-vdW-DF2, but r²SCAN+rVV10 has a magnetic state that is 2 meV an atom lower, which isn't used.", "method": "Plane-wave PAW DFT in our DFT code. rev-vdW-DF2 made the structures and vibrations, from starts that learned potentials proposed, and r²SCAN+rVV10, optB88-vdW and RPBE are single points on those structures. optB88-vdW is close kin to rev-vdW-DF2, so their agreement shows little. RPBE has no dispersion, so it binds large fragments too weakly, to the slab and to each other. A star marks what is adsorbed. Energies are electronic, with no zero-point energy unless they say so. PET-MAD ran with D3 dispersion. The slab is Rh120, with its lowest 60 atoms held, in a cell of 1.78 nm² by 25 Å, with a dipole correction. Its k-mesh is 2×2 shifted for structures and 2×2 shifted for energies, which are extrapolated from a Gaussian smearing of 0.2 eV. Each energy had a search for lower electronic states. rev-vdW-DF2's also tested for a magnet, and the other methods have spin only where it found one. In a bond or a structure the slab's atoms are marked (s) and the layer's (l), and z is from the slab's highest atom under the layer alone. Atoms count as bonded within 1.22 times the sum of their covalent radii plus 0.1 Å, and hollows of different stacking aren't told apart. Wavenumbers are with the slab held still, so by the reduced mass the stretch of a bond to one of its atoms is too low, by up to about half where that atom is much the lighter. The layer is held still too, so the stretch of a heavy atom's bond to one of its light atoms can be several times too low. The layer's copies are spectators, and whatever the equation names is added to them. Every structure has that same count, which stay whole on the slab but are arranged anew, and its energy is taken against the layer alone, as its own search arranged it, which needn't be the lowest way. What is added can squeeze the spectators into the rest of a small cell, which can cost more than on a wide face at this coverage. Only a metal atom that is added, bare or in a complex, may bond to spectators, and not if one of its ligands is their like. Any other bond to one counts as another species, and so as another step. Whether such a layer would form, or last at a process's temperature, isn't tested here. Each reactant and product is at its lowest found, in a cell of its own with the whole layer. But RhCp(CO)2* was sought by landing the free molecule, so a lower form may lie behind a barrier. A path may pass through such a form, and the values still count from the given one.", "the_layer_alone_in_rev-vdW-DF2": {"copies_by_their_bonds": {"H to 2 Rh": 10, "H to 3 Rh": 10}}, "search": "The learned potential PET-MAD began 32 scans, tried tops in 80 further arrangements of the spectators, and refined the lowest. DFT tried 3 of its lowest paths, and a lower one may exist. Moves between sites, of the spectators too, are taken to be faster than the step.", "known_errors": ["Against 15 barriers of small molecules on Ru, Rh, Ir and NiAl, derived from measurements (three are those of functionals that match molecular beams, one of them RPBE), the mean absolute error was 0.41 eV (46% of the mean size) in rev-vdW-DF2, 0.50 (55%) in r²SCAN+rVV10, 0.35 (39%) in optB88-vdW and 0.16 (18%) in RPBE. On average rev-vdW-DF2 put the 7 from the gas 0.56 eV (77%) too low, the 5 splittings on the surface 0.29 eV (31%) too low and the 3 recombinations 0.28 eV (22%) too high. In rev-vdW-DF2, 29 differences between them of over 0.2 eV (0.87 on average) were 58% off, and 86% had the right sign. So rev-vdW-DF2 missed our pass mark (0.2 eV and 25%, with differences under 50% off and 85% right in sign). RPBE met it. Trends between faces are barely tested. No measured case had a halogen, a precursor or a large ligand, or was on Mo or a silicide.", "In all 26 whole reactions that were checked against tabulated enthalpies (of metal halides, carbonyls and RuO₄), all four methods put the way from the gaseous precursor to the film too far uphill, by a mean 1.6 to 1.9 eV a molecule (47% to 57% of the mean size). Their spread doesn't show this error, and how it's shared among the steps is unknown.", "That check is of clean faces. Among spectators only two values were checked, water's binding among O on Ru and CO's barrier to burning among O on Rh (with 0.44 of a layer, against the measured 0.5), and the mean absolute error was 0.18 eV (20% of the mean size) in rev-vdW-DF2, 0.33 (37%) in r²SCAN+rVV10, 0.18 (21%) in optB88-vdW and 0.27 (30%) in RPBE. These are too few for a pass.", "A lower arrangement may exist. A fragment that is no step's reactant has seldom had such a start.", "Of 161 random states and tops on covered faces, a search twice as long from another seed found one lower by over 0.1 eV for 29 (18%), by 1.12 eV at most, and only a higher one for 25. It found one for 1 of the 2 that had none.", "In 14 random cases with no spin in the narrower cells, VASP's r²SCAN+rVV10 gave the saddles' heights over their two ends within 0.008 eV of this program's on average (1.0% of their mean size), and 0.04 eV at worst."], "outcome": "The top is a saddle that was converged on DFT's forces, with a negative curvature along its mode. DFT relaxations from its two sides gave the structures before and after it. Those could stop at 0.05 eV/Å, so either may be a shelf and no true minimum. It's the highest point of a path of several stages, not all of which DFT followed.", "top_above_the_reactants_eV": {"covered": {"rev-vdW-DF2": 0.79, "r²SCAN+rVV10": 0.81, "optB88-vdW": 0.79, "RPBE": 0.76, "range": "0.05 eV, 6% of their mean size (0.02 eV without RPBE)"}, "clean": {"rev-vdW-DF2": 0.86, "r²SCAN+rVV10": 0.92, "optB88-vdW": 0.89, "RPBE": 0.88}}, "rates": {"about": "By transition-state theory, at kT/h over the highest in free energy of the top and the two sides, with no tunnelling, diffusion or count of equivalent paths. Where two fragments meet, a constant is per site, and is to be multiplied by both coverages. The adsorbate's atoms vibrate harmonically on a rigid slab, with imaginary modes and those under 50 cm⁻¹ raised to that, which understates the entropy of what is loosely bound. They leave out the layer's own vibrations and the entropy of its arrangements. The products apart have no energy here, so no rise to them is counted.", "°C": [200, 300, 400], "forward": {"rev-vdW-DF2_zero_point_change_to_the_top_eV": -0.03, "rev-vdW-DF2_prefactor_over_the_top_at_300_°C_per_s": "1.1e+13", "log10_rate_constant_per_s": {"rev-vdW-DF2": [4.9, 6.3, 7.4], "r²SCAN+rVV10": [4.7, 6.2, 7.2], "optB88-vdW": [4.8, 6.3, 7.3], "RPBE": [5.2, 6.6, 7.6], "range": [0.5, 0.4, 0.4], "range_without_RPBE": [0.2, 0.1, 0.2]}}}, "in_rev-vdW-DF2": {"apart": {"RhCp(CO)2*": "Rh to 5 Rh; C to 1 Rh (×7)", "H*": "H to 2 Rh"}, "along_the_path": {"before": {"eV_against_the_top_on_the_structures_mesh": -0.64, "parting_Rh1–C2_Å": 2.46, "forming_C8–H16_Å": 2.71, "bonded": "Rh to 5 Rh; C to 1 Rh (×7); H to 2 Rh"}, "top": {"eV_against_the_top_on_the_structures_mesh": 0.0, "parting_Rh1–C2_Å": 2.5, "forming_C8–H16_Å": 1.54, "bonded": "Rh to 5 Rh; C to 1 Rh (×7); H to 1 Rh"}, "after": {"eV_against_the_top_on_the_structures_mesh": -0.18, "parting_Rh1–C2_Å": 2.57, "forming_C8–H16_Å": 1.12, "bonded": "Rh to 5 Rh; C to 1 Rh (×6)"}}, "at_the_top": {"bonds_to_the_slab_Å": {"Rh1–Rh(s)": [2.67, 2.67, 2.68, 2.73, 2.73], "C2–Rh(s)": [2.19], "C4–Rh(s)": [2.17], "C6–Rh(s)": [2.19], "C8–Rh(s)": [2.24], "C10–Rh(s)": [2.16], "C12–Rh(s)": [1.98], "C14–Rh(s)": [1.99], "H16–Rh(s)": [1.63]}, "own_bonds_Å": {"Rh1–C2": 2.5, "Rh1–H3": 1.96, "C2–H3": 1.14, "C2–C4": 1.49, "C4–C6": 1.43, "C6–C8": 1.48, "C2–C10": 1.49, "C8–C10": 1.45, "Rh1–C12": 2.01, "C12–O13": 1.18, "Rh1–C14": 2.01, "C14–O15": 1.18}, "bader_charge_e": -0.3, "bader_charges_e": {"Rh1": 0.26, "C2": -0.12, "C4": -0.07, "C6": -0.07, "C8": -0.06, "C10": -0.08, "C12": 0.83, "O13": -1.08, "C14": 0.83, "O15": -1.08}, "work_function_eV": {"the_layer_alone": 5.7, "with_it": 5.18}, "wavenumbers_cm-1": "787i 41 60 80 116 135 146 160 174 199 202 319 339 354 365 369 371 380 402 405 506 581 626 744 751 789 837 868 890 913 962 993 1038 1078 1118 1167 1235 1277 1329 1356 1795 1812 1852 2491 3040 3098 3102 3116", "to_the_nearest_spectators_Å": ["H16–H(l) 2.47", "H11–H(l) 2.54", "H5–H(l) 2.58"], "structure_Å": "Rh1 0.00 0.00 0.89; C2 2.35 0.50 1.59; H3 1.41 0.33 2.21; C4 3.43 -0.48 1.88; H5 3.22 -1.50 2.18; C6 4.65 0.22 2.17; H7 5.50 -0.21 2.68; C8 4.36 1.67 2.18; H9 4.84 2.32 2.92; C10 2.96 1.84 1.83; H11 2.36 2.68 2.15; C12 -1.32 1.26 1.73; O13 -1.35 1.90 2.72; C14 -0.72 -1.68 1.72; O15 -0.49 -2.28 2.71; H16 5.24 2.43 1.17; Rh(s) 0.32 -1.30 -1.49; Rh(s) -0.22 1.32 -1.49; Rh(s) 2.18 0.44 -0.58; Rh(s) -2.36 0.94 0.07; Rh(s) -1.80 -1.80 0.07; Rh(s) 4.64 -0.43 0.07; Rh(s) 4.09 2.24 0.03; H(l) 6.93 1.39 -0.30; H(l) 1.84 4.51 0.46; H(l) 3.42 -3.42 0.46"}}, "notes": ["Some of the clean face's values are from a cell of another width."], "doubts": ["Some of these results are doubtful; see the notes after them."], "notes_on_the_results": {"doubts": ["RhCp(CO)2* has a ring that lies on the surface, and holds its Rh by only one carbon, so it's well on the way to splitting.", "RhCp(CO)2* on the clean face is 0.55 eV higher in rev-vdW-DF2 in the lowest pose found with no bond past the usual limit.", "On PET-MAD 20 of 112 starts of RhCp(CO)2* on the clean face broke up, so it may split as it lands. Its state is only the lowest that stayed whole.", "Past the top the new bond has formed, but the products are still joined. DFT didn't follow the rest of the way, so the barrier may be too low.", "On the clean face, past the top the new bond has formed, but the products are still joined. DFT didn't follow the rest of the way, so the barrier may be too low."]}, "run_times": ["a search for a fragment's layers with the learned potential PET-MAD (162 atoms): 3,652 s on 16 vCPUs (AMD EPYC).", "anneals by molecular dynamics, and relaxations with a learned potential, and not DFT (140 atoms): 106 s on one shared H100.", "relaxations with a learned potential, and not DFT (140 atoms): 1 s on one shared H100.", "rev-vdW-DF2 relaxation of a slab in our DFT code, 4 runs (140 atoms): 114 to 231 s each on 16 vCPUs (AMD EPYC).", "rev-vdW-DF2 single point on a slab in our DFT code, with a search for lower electronic states, 4 runs (140 to 156 atoms): 67 to 1,032 s each on 16 vCPUs (AMD EPYC, Intel Xeon).", "a search for a fragment's poses with the learned potential PET-MAD (135 atoms): 2,460 s on 16 vCPUs (AMD EPYC).", "a search for a step's saddles with the learned potential PET-MAD, 2 runs (136 to 156 atoms): 3,298 to 4,999 s each on 16 vCPUs (AMD EPYC).", "a search for a fragment's poses among spectators with the learned potential PET-MAD (155 atoms): 1,997 s on 16 vCPUs (AMD EPYC).", "rev-vdW-DF2 search for a saddle and its ends in our DFT code, with the learned potential PET-MAD choosing the steps (156 atoms): 12,524 s on 16 vCPUs (Intel Xeon).", "r²SCAN+rVV10 single point on a slab in our DFT code, with a search for lower electronic states, 2 runs (140 to 156 atoms): 243 to 361 s each on 16 vCPUs (AMD EPYC).", "optB88-vdW single point on a slab in our DFT code, with a search for lower electronic states, 2 runs (140 to 156 atoms): 122 to 136 s each on 16 vCPUs (Intel Xeon).", "RPBE single point on a slab in our DFT code, with a search for lower electronic states, 2 runs (140 to 156 atoms): 77 to 112 s each on 16 vCPUs (AMD EPYC, Intel Xeon).", "rev-vdW-DF2 force constants of an adsorbate by finite differences in our DFT code, 3 runs (156 atoms): 2,219 to 3,819 s each on 16 vCPUs (AMD EPYC, Intel Xeon)."]}